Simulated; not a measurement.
{"formula": "BaPdPtAl5", "space_group": "Imm2", "property": "optical response and colour of a metal", "method": {"name": "r²SCAN", "program": "dft", "known_error": "In our tests on 21 metals, its reflectance near 633 nm missed the measured one by 4 percentage points in the median, but by 19 to 28 in copper, TiN and AuAl₂, and in an earlier test by 38 in VN."}, "notes": ["The spectrum is that of independent particles, without local fields or spin–orbit coupling. The free electrons' damping isn't calculated, but taken as 0.1 eV. The transitions between bands are smeared by 0.1 eV, and their lifetimes, which would smooth peaks and dips, are left out.", "A reflectance is a flat surface's at normal incidence, and the colour is that of its mirror reflection in daylight. They and ε are means over polarisations. The film is free-standing and has that mean ε, and the sunlight is AM1.5G. The sphere is far smaller than the wavelength, and a value for a range is a mean over photon energy.", "The lowest plasmon is taken as the first energy at which ε₁ rises through zero with an ε₂ under 2, or under 5 if that zero is sharp. The strongest peak of energy loss can lie far higher. Over 8 eV ε₁ often grazes zero, so the plasmon can be many eV wide, and another zero could have counted. Its energy hasn't been tested against measurement."], "values": {"unscreened_plasma_energy_of_free_electrons_eV": 4.74, "least_unscreened_plasma_energy_over_polarisations_eV": 3.91, "polarisation_of_plasmon_and_onset": "along a", "lowest_plasmon_eV": 12.85, "interband_onset_eV": null, "reflectance_percent": {"450 nm": 51, "550 nm": 50, "633 nm": 58, "650 nm": 60}, "permittivity_at_633_nm": {"ε1": -4.1, "ε2": 16}, "interband_ε2": {"0.5 eV": 36, "0.75 eV": 36, "1 eV": 36, "1.25 eV": 28, "1.5 eV": 21, "2 eV": 15, "3 eV": 12, "5 eV": 6.3}, "plasmonic_quality_−ε1/ε2_at_633_nm": 0.26, "colour_CIELAB": {"L*": 77, "a*": 5, "b*": 1, "C*": 5}, "sunlight_absorbed_by_an_opaque_piece_percent": 39, "daylight_through_a_10_nm_film_percent": 29, "width_of_hyperbolic_range_eV": 0.0, "absorption_of_a_small_sphere_in_water_um2_per_um3": {"400 to 700 nm": 19, "700 to 1350 nm": 5.0}, "mean_interband_ε2_from_800_to_2500_nm": 32}, "structure": {"cell": {"a": 4.213, "b": 7.317, "c": 10.336}, "sites": [["Ba", "2a", 0, 0, 0], ["Pd", "2b", 0, 0.5, 0.2308], ["Pt", "2b", 0, 0.5, 0.7705], ["Al", "2b", 0, 0.5, 0.0017], ["Al", "4d", 0, 0.1871, 0.3363], ["Al", "4d", 0, 0.1886, 0.6614]], "relaxed_in": "r²SCAN", "starting_structure": "a calculated one from the Open Quantum Materials Database"}, "ground_state": {"method": "r²SCAN", "program": "dft", "energy_above_hull_meV_per_atom": 1, "magnetic_order": "none"}, "notes_on_the_results": {"notes": ["The free electrons' plasma energy is 4.74 eV (5.7 along a, 3.9 along b and 4.4 along c). The plasmon is given for light polarised along a, where the crystal conducts best. That polarisation's ε₁ first rises through zero at 2.26 eV, but with an ε₂ of 8.5 that is too damped to count as a plasmon. The lowest zero that is sharp, or has little loss, is the plasmon at 12.85 eV.", "For light polarised along a, the ε₂ of the transitions between bands is already over 1 at 0.3 eV, the lowest energy that is looked at, so no onset is given. A clear window, in which it stays under 1 just above the plasmon, is looked for only where the plasmon lies under 5 eV.", "At 633 nm, depending on the polarisation, it reflects 64% along a, 55% along b and 56% along c, a contrast of 8 points by the unrounded values.", "The absorption of a small sphere of it in water has no strong, clear peak between 0.5 and 5 eV, but rises to 86 μm² per μm³ by 5 eV. The sphere's plasmon needs ε₁ near −3.5 and a small ε₂.", "From 2.27 eV to 2.53 eV, ε₁ is negative for one polarisation and positive for another, and that is the widest of several such stretches. But to count as hyperbolic it has to be larger in size than ε₂ in both, and no such range is 0.05 eV wide. Within that stretch it comes nearest at 2.38 eV, where ε is 1.9 + 11i along a, −2.8 + 16i along b and −2.5 + 18i along c."]}, "run_times": {"this_property": ["r²SCAN single point with independent-particle optics (8 atoms, 360 k-points, 62 empty bands, k·p interpolation between the k-points): 6.8 min on 4 vCPUs (AMD EPYC)."]}}